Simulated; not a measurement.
{"formula": "KCeAgTe4", "space_group": "Pmmn", "property": "band gap", "method": {"name": "HSE06, without phonons or spin–orbit coupling", "program": "dft", "known_error": "In our tests HSE06 left no gap in two magnets that are measured to have one of about 1 eV or more."}, "notes": ["The calculation keeps the crystal's symmetry, so it could miss a gap that needs orbitals or charges to order, or atoms to pair.", "The remaining notes are on the crystal's structure and ground state.", "r²SCAN leaves the 4f electron of trivalent Ce at the Fermi level, which can make an insulator a metal. A partly filled 4f shell has several states in r²SCAN, and a calculation can end in one that is up to 0.1 eV per atom above the lowest.", "r²SCAN+rVV10 can give a metal moments that are too large, or that the real one lacks, and can choose the wrong order."], "caution": "Some of these results are doubtful; see the notes after them.", "values": {"band_gap_eV": 0.0}, "structure": {"origin_choice": 2, "cell": {"a": 4.436, "b": 4.491, "c": 21.491}, "sites": [["K", "2a", 0.25, 0.25, 0.1497], ["Ag", "2b", 0.25, 0.75, 0.9996], ["Ce", "2a", 0.25, 0.25, 0.5968], ["Te", "2a", 0.25, 0.25, 0.4442], ["Te", "2a", 0.25, 0.25, 0.9172], ["Te", "2b", 0.25, 0.75, 0.2862], ["Te", "2b", 0.25, 0.75, 0.7132]], "relaxed_in": "r²SCAN+rVV10", "starting_structure": "a calculated one from the Alexandria database"}, "ground_state": {"method": "r²SCAN+rVV10", "program": "dft", "energy_above_hull_meV_per_atom": 0, "band_gap_eV": 0.0, "band_gap_with_spin_orbit_eV": 0.0, "magnetic_order": "antiferromagnetic", "kind_of_order_is_decided_in_this_method": false}, "notes_on_the_results": {"notes": ["HSE06's state is the lower of two that were found with the d or f orbitals filled differently, by 7 meV per atom.", "The remaining notes are on the crystal's structure and ground state.", "The crystal's structure is within 0.1 Å of space group P4/nmm.", "The crystal's relaxation began in space group Pmn2_1 with 14 atoms in the primitive cell, and ended within 0.03 Å of the higher symmetry of space group Pmmn.", "The magnetic order is undecided, since the states that were compared may fill their orbitals differently.", "Spin–orbit coupling takes the ground state's density of states at the Fermi level from 0.32 to 0.17 per eV per atom."]}, "run_times": {"this_property": ["HSE06 single point with band energies, with its SCF unconverged (28 atoms, 12 k-points, bands at 13 k-points, spin-polarised): 6.0 min on 32 vCPUs (Intel Xeon).", "HSE06 single point with band energies, 2 runs (28 atoms, 12 k-points, bands at 13 k-points, spin-polarised): 43 to 47 min each on 32 vCPUs (Intel Xeon).", "PBEsol+U single point, 2 runs (28 atoms, 12 k-points, spin-polarised): 3.0 to 4.5 min each on 4 vCPUs (Intel Xeon).", "PBEsol+U search for the lowest filling of the orbitals (28 atoms, 12 k-points, spin-polarised, light settings): 5.5 min on 4 vCPUs (Intel Xeon).", "Together these used 52 vCPU-hours."]}}